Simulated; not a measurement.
{"step": "Ni(cyclo[CCHCHCHCH])(NO)* → Ni(NO)* + cyclo[CCHCHCHCH]*", "face": "NiSi₂(111)", "about": "Part of a network of reactions for the thermal atomic layer deposition of NiSi2 on itself. The slab was cut from the crystal at rev-vdW-DF2's lattice (a = 5.437 Å), and is 10.9 Å thick, with its lowest 50% of atoms held and Si outermost. In rev-vdW-DF2 it had the lowest surface energy of 18 endings of 9 low-index faces that aren't polar, each in its smallest cell, at chemical potentials midway between those of the film's equilibria with its two neighbouring solids. In rev-vdW-DF2's tests of this slab with Cl, CO and an adatom, a finer k-mesh than the energies' moved an energy of adsorption by up to 0.02 eV (2.5%), a wider cell (where the site was the same) by 0.009 eV (1.1%), and more held layers by 0.01 eV (1.2%), where the percentages are of those energies' mean size.", "method": "Plane-wave PAW DFT in our DFT code. rev-vdW-DF2 made the structures and vibrations, from starts that learned potentials proposed, and r²SCAN+rVV10, optB88-vdW and RPBE are single points on those structures. optB88-vdW is close kin to rev-vdW-DF2, so their agreement shows little, and RPBE has no dispersion, so it binds large fragments too weakly. A star marks what is adsorbed. Each fragment is alone in its cell on a clean face, where a film that grows is crowded and rough. Energies are electronic, with no zero-point energy unless they say so. The slab is Ni36Si72, with its lowest 54 atoms held, in a cell of 1.15 nm² by 30 Å, with a dipole correction. Its k-mesh is 2×2 shifted for structures and 3×3 shifted for energies, which are extrapolated from a Gaussian smearing of 0.2 eV. Each energy had a search for lower electronic states. rev-vdW-DF2's also tested for a magnet, and the other methods have spin only where it found one. Wavenumbers are with the slab held still, so by the reduced mass the stretch of a bond to one of its atoms is too low, by up to about half where that atom is much the lighter. Reactants and products are each at their lowest found, and apart, from runs that aren't among those timed here. Atoms count as bonded within 1.22 times the sum of their covalent radii plus 0.1 Å, and hollows of different stacking aren't told apart.", "search": "The learned potential PET-MAD began 32 scans, and refined the lowest, which it also tried at 24 other places. Another learned potential climbed from 32 copies of the lowest tops. DFT tried 5 of the lowest paths, and a lower one may exist. Moves between sites and conformers are taken to be faster than the step. One calculator jumped between all these structures, which is the likely cause of any warning on its trajectory's energy.", "known_errors": ["Against 15 barriers of small molecules on Ru, Rh, Ir and NiAl, derived from measurements (three are those of functionals that match molecular beams, one of them RPBE), the mean absolute error was 0.41 eV (46% of the mean size) in rev-vdW-DF2, 0.50 (55%) in r²SCAN+rVV10, 0.35 (39%) in optB88-vdW and 0.16 (18%) in RPBE. On average rev-vdW-DF2 put the 7 from the gas 0.56 eV (77%) too low, the 5 splittings on the surface 0.29 eV (31%) too low and the 3 recombinations 0.28 eV (22%) too high. In rev-vdW-DF2, 29 differences between them of over 0.2 eV (0.87 on average) were 58% off, and 86% had the right sign. So rev-vdW-DF2 missed our pass mark (0.2 eV and 25%, with differences under 50% off and 85% right in sign). RPBE met it. Trends between faces are barely tested. No measured case had a halogen, a precursor or a large ligand, or was on Mo or a silicide.", "In all 26 whole reactions that were checked against tabulated enthalpies (of metal halides, carbonyls and RuO₄), all four methods put the way from the gaseous precursor to the film too far uphill, by a mean 1.6 to 1.9 eV a molecule (47% to 57% of the mean size). Their spread doesn't show this error, and how it's shared among the steps is unknown.", "A random 162 steps were searched again on PET-MAD alone, about three times as hard and from another seed. In rev-vdW-DF2 its top was over 0.1 eV lower (about 14% of a typical barrier) in 24, and that much higher in 11. Only 10 of the lower ones were converged saddles that lead to the products, and those were at most 0.5 eV lower.", "As a test of the program alone, VASP made r²SCAN+rVV10 single points on the same structures for 1099 steps of smaller fragments without spin. Its barriers differed from our DFT code's by a mean 0.004 eV (0.6% of their mean size), and by at most 0.03."], "outcome": "The top is a saddle that was converged on DFT's forces, with a negative curvature along its mode. DFT relaxations from its two sides gave the structures before and after it. Those could stop at 0.05 eV/Å, so either may be a shelf and no true minimum.", "top_above_the_reactants_eV": {"rev-vdW-DF2": 1.46, "r²SCAN+rVV10": 1.68, "optB88-vdW": 1.51, "RPBE": 0.92, "range": "0.76 eV, 55% of their mean size (0.22 eV without RPBE)"}, "reaction_energy_eV": {"rev-vdW-DF2": 0.36, "r²SCAN+rVV10": 0.44, "optB88-vdW": 0.54, "RPBE": 0.09, "range": "0.45 eV, 126% of their mean size (0.18 eV without RPBE)", "signs": "agree"}, "rates": {"about": "By transition-state theory, at kT/h over the highest in free energy of the top and the two sides, with no tunnelling, diffusion or count of equivalent paths. Where two fragments meet, a constant is per site, and is to be multiplied by both coverages. The adsorbate's atoms vibrate harmonically on a rigid slab, with imaginary modes and those under 50 cm⁻¹ raised to that, which understates the entropy of what is loosely bound.", "°C": [200, 300, 400], "forward": {"rev-vdW-DF2_zero_point_change_to_the_top_eV": -0.06, "rev-vdW-DF2_prefactor_over_the_top_at_300_°C_per_s": "2.1e+15", "log10_rate_constant_per_s": {"rev-vdW-DF2": [0.3, 3.1, 5.0], "r²SCAN+rVV10": [-2.1, 1.1, 3.3], "optB88-vdW": [-0.2, 2.6, 4.6], "RPBE": [6.1, 7.8, 9.0], "range": [8.2, 6.7, 5.7], "range_without_RPBE": [2.4, 2.0, 1.7]}}, "backward": {"rev-vdW-DF2_zero_point_change_to_the_top_eV": -0.04, "rev-vdW-DF2_prefactor_over_the_top_at_300_°C_per_s": "1.4e+14", "log10_rate_constant_per_s": {"rev-vdW-DF2": [2.8, 4.9, 6.3], "r²SCAN+rVV10": [1.3, 3.6, 5.2], "optB88-vdW": [4.2, 6.0, 7.3], "RPBE": [5.6, 7.2, 8.3], "range": [4.3, 3.6, 3.1], "range_without_RPBE": [2.9, 2.4, 2.1]}}}, "in_rev-vdW-DF2": {"apart": {"Ni(cyclo[CCHCHCHCH])(NO)*": "Ni to 1 Ni and 2 Si; C to 1 Si; N to 1 Si; O to 1 Si", "Ni(NO)*": "Ni to 3 Ni and 4 Si", "cyclo[CCHCHCHCH]*": "C to 1 Ni and 1 Si; C to 1 Si (×2)"}, "along_the_path": {"before": {"eV_against_the_top_on_the_structures_mesh": -0.39, "parting_Ni1–C2_Å": 2.13, "bonded": "Ni to 1 Ni and 4 Si; C to 1 Si"}, "top": {"eV_against_the_top_on_the_structures_mesh": 0.0, "parting_Ni1–C2_Å": 2.86, "bonded": "Ni to 1 Ni and 4 Si; C to 1 Si"}, "after": {"eV_against_the_top_on_the_structures_mesh": -1.12, "parting_Ni1–C2_Å": 4.0, "bonded": "Ni to 3 Ni and 4 Si; C to 1 Ni and 1 Si; C to 1 Si (×2)"}}, "at_the_top": {"bonds_to_the_slab_Å": {"Ni1–Si(s)": [2.34, 2.34, 2.47, 2.57], "Ni1–Ni(s)": [2.64], "C2–Si(s)": [1.81]}, "own_bonds_Å": {"C2–C3": 1.45, "C3–C5": 1.38, "C5–C7": 1.45, "C2–C9": 1.45, "C7–C9": 1.38, "Ni1–N11": 1.74, "N11–O12": 1.16}, "bader_charge_e": -0.95, "bader_charges_e": {"Ni1": 0.19, "C2": -0.84, "C3": -0.06, "C5": -0.04, "C7": -0.04, "C9": -0.06, "N11": 0.18, "O12": -0.36}, "work_function_eV": {"clean": 4.74, "with_it": 4.91}, "d_band_centre_of_the_bonded_atoms_when_clean_eV": -2.67, "largest_move_of_a_slab_atom_Å": 0.12, "wavenumbers_cm-1": "56i 40 46 49 62 89 114 152 159 202 220 263 296 479 538 577 666 687 759 828 836 864 980 1024 1048 1088 1168 1250 1305 1379 1449 1738 3099 3102 3119 3132", "structure_Å": "Ni1 0.00 0.00 0.91; C2 -2.33 1.34 1.87; C3 -1.95 2.46 2.70; H4 -1.36 3.32 2.37; C5 -2.43 2.23 3.98; H6 -2.30 2.88 4.84; C7 -3.13 0.96 3.98; H8 -3.60 0.51 4.85; C9 -3.06 0.42 2.71; H10 -3.46 -0.54 2.40; N11 0.42 -0.24 2.57; O12 1.20 -0.70 3.30; Si(s) -0.13 0.07 -1.56; Ni(s) 1.78 -1.03 -0.75; Si(s) -0.15 -2.16 0.02; Si(s) -2.11 1.21 0.08; Si(s) 1.80 1.21 0.02"}}, "run_times": ["a search for a fragment's poses with the learned potential PET-MAD (120 atoms): 1,453 s on 16 vCPUs (AMD EPYC).", "a search for a step's saddles with the learned potential PET-MAD (120 atoms): 3,596 s on 16 vCPUs (Intel Xeon).", "rev-vdW-DF2 search for a saddle and its ends in our DFT code, with the learned potential PET-MAD choosing the steps, 2 runs (120 atoms): 1,765 to 1,813 s each on 16 vCPUs (AMD EPYC, Intel Xeon).", "rev-vdW-DF2 relaxation of a slab in our DFT code (108 atoms): 33 s on 16 vCPUs (AMD EPYC).", "rev-vdW-DF2 single point on a slab in our DFT code, with a search for lower electronic states, 3 runs (108 to 120 atoms): 26 to 499 s each on 16 vCPUs (AMD EPYC, Intel Xeon).", "r²SCAN+rVV10 single point on a slab in our DFT code, with a search for lower electronic states, 2 runs (108 to 120 atoms): 154 to 191 s each on 16 vCPUs (AMD EPYC).", "optB88-vdW single point on a slab in our DFT code, with a search for lower electronic states, 2 runs (108 to 120 atoms): 47 to 80 s each on 16 vCPUs (AMD EPYC).", "RPBE single point on a slab in our DFT code, with a search for lower electronic states, 2 runs (108 to 120 atoms): 34 to 50 s each on 16 vCPUs (AMD EPYC).", "searches for saddles and their ends with a learned potential, and not DFT (120 atoms): 38 s on one shared H100.", "rev-vdW-DF2 force constants of an adsorbate by finite differences in our DFT code, 2 runs (120 atoms): 1,128 to 1,569 s each on 16 vCPUs (Intel Xeon)."]}